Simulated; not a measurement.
{"stack_from_the_bottom_up": "W-terminated WC(0001) | Ir(111)", "subject": "The electrical resistance and the adhesion of a clean, sharp join of two conductors, as at the floor of a via in a chip's wiring.", "series": ["Sharp joins with W-terminated WC(0001) (what changes is the other conductor, and with it the match of the lattices)", "Sharp joins with Ir(111) (what changes is the other conductor, and with it the match of the lattices)"], "method": {"structure": "Plane-wave PAW r²SCAN in our DFT code, at 0 K, with a smooth cutoff centred on 570 eV and no spin–orbit coupling. The slab has 148 atoms and 86 Å², with vacuum beyond it and a dipole correction. Its crystals share one plane lattice, at which each bulk was relaxed along the normal. Each lead's outer planes keep that bulk's spacing, and the upper ones move as one block. The rest was relaxed with 12 k-points in the plane and 0.2 eV of Gaussian smearing, without spin.", "search": "The learned potentials PET-MAD-XS and PET-MAD proposed forms, in 450 relaxations and short anneals. Those varied each crystal's translation and twin, and the number of each lead's atoms at its face (by whole formula units), which come from or go to its bulk. 2 of 2 independent searches ended within 0.01 J/m² of PET-MAD's lowest. r²SCAN relaxed 1 form, and the lowest that kept both leads' crystals whole is given. The faces, their terminations and orientation, and the repeat were chosen, and not searched. The interfaces were kept sharp, so mixing and reaction weren't tried.", "resistance": "Landauer transmission at zero bias between two semi-infinite perfect crystals, from plane-wave PAW DFT in our DFT code, in r²SCAN, PBEsol, LAK (the meta-GGA of Lebeda, Aschebrock and Kümmel) and PBEsol+SOC (with spin–orbit coupling), all on one structure. The junction's potential comes from a slab of 309 atoms, with about 15 Å or more of each crystal, k-points that span 57 Å or more, Fermi–Dirac occupations at 300 K and no search for lower electronic states. Each crystal's potential comes from a bulk run of its own. The plane waves fade out smoothly around 570 eV in r²SCAN, 390 eV in PBEsol, 570 eV in LAK and 390 eV in PBEsol+SOC. The conductance per area, G, is averaged over the electrons' energies at 300 K, with the atoms at rest, and is summed over 74 inequivalent k-points in r²SCAN, on a fixed mesh of 12×12. With G₁ and G₂ the perfect crystals' ballistic conductances, the specific resistance is 1/G − (1/G₁ + 1/G₂)/2, a formula that takes the arriving electrons' directions to be randomised. 1 fΩ m² is 10⁻¹⁵ Ω m².", "adhesion": "The work of adhesion parts two materials. A bare lead is left with a perfect, pure face, for which any atoms come from or go to its bulk. Each half keeps the stack's plane lattice, and was shaken and relaxed by r²SCAN, with no search for reconstructions. The energies are single points with 22 k-points and 0.15 eV of smearing, extrapolated to none, each with a search for lower electronic states, which tries other magnetic orders in r²SCAN only. PBEsol and RPBE use r²SCAN's structures, scaled evenly to their own mean volume of the two leads."}, "checks_and_errors": {"resistance": "This method missed its lab check. On sharp joins of 27 pairs of elemental metals, the main method differed from the resistances measured in cold, mostly sputtered multilayers by a factor of 1.8 on average, with 16 too high, and several off by over threefold. A magnet counted by a quarter of the sum of its two spins' resistances. Without the 4 pairs that mix most in those samples the mean factor was 1.6. Where two pairs' measurements differ by over 75%, it ordered them rightly 83% of the time. Through a layer of h-BN it was many orders of magnitude under the one measurement, whose transferred sheet may not have been in clean contact. We found no usable measurement for a conducting liner, a residue or a compound's join. As a second code, SIESTA with TBtrans repeated 88 of our smaller junctions in PBEsol, on the same structures and by the same formula. Of those, 53 had a liner or residue, and 81 were drawn at random. It gave no result on 2 more. It hadn't finished 2 more. Our DFT code's whole resistance differed from SIESTA's by a median 1.9%, and by at most 17%.", "adhesion": "Works of adhesion missed our lab check, on 12 similar pairs, nearly all with Cu. Clean cells at 0 K differed from the measurements, most of which were made hot, by 99% of their size on average (10 too high).", "our_tests_of_these_stacks": "In 12 stacks, longer leads with refined k-points moved the resistance by under 4%, but by 9% through graphene. In eight, denser k-points moved the work by under 1%. Relaxing 4 Å more of each lead moved the work by up to 3%, and the resistance by up to 4% in six joins and by 5, 9 and 21% through three crystalline films. In 12 joins drawn at random, a search of twice the effort from another seed found a form over 0.01 J/m² lower once, by 0.02 J/m². Another orientation can change both values far more. ", "limits": "A real join is often rough, mixed or contaminated. A small repeat has no widely spaced misfit dislocations, and fixes the crystals' orientation and strain."}, "layers_in_r²SCAN": {"lower WC": {"crystal": "WC type", "surface_cells": 12, "principal_strains_in_the_plane_percent": [-1.4, -1.4], "strain_along_the_normal_percent": 0.5}, "upper Ir": {"crystal": "fcc", "surface_cells": 13, "principal_strains_in_the_plane_percent": [1.5, 1.5], "strain_along_the_normal_percent": -0.7, "least_angle_between_its_closest_rows_of_metal_atoms_and_those_of_the_crystal_below_deg": 16}, "atoms_added_to_the_lower_and_the_upper_lead's_perfect_face": [0, -1]}, "resistance": {"by_method": {"r²SCAN": {"specific_resistance_fOhm_m2": 5.57, "conductance_per_fOhm_m2": 0.1268, "perfect_crystal's_ballistic_conductance_per_fOhm_m2": {"lower WC": 0.244, "upper Ir": 1.84}, "percent_of_channels_reflected": {"lower WC": 48.1, "upper Ir": 93.1}, "percent_that_must_reflect_for_want_of_a_channel_at_the_same_wavevector_of_this_cell": {"lower WC": 0.0, "upper Ir": 87.0}, "change_in_the_resistance_on_every_other_k_point_percent": 2.2}, "PBEsol": {"specific_resistance_fOhm_m2": 4.89, "conductance_per_fOhm_m2": 0.142, "perfect_crystal's_ballistic_conductance_per_fOhm_m2": {"lower WC": 0.266, "upper Ir": 1.87}, "percent_of_channels_reflected": {"lower WC": 46.7, "upper Ir": 92.4}, "percent_that_must_reflect_for_want_of_a_channel_at_the_same_wavevector_of_this_cell": {"lower WC": 0.0, "upper Ir": 86.0}, "change_in_the_resistance_on_every_other_k_point_percent": 4.0}, "LAK": {"specific_resistance_fOhm_m2": 6.49, "conductance_per_fOhm_m2": 0.1084, "perfect_crystal's_ballistic_conductance_per_fOhm_m2": {"lower WC": 0.203, "upper Ir": 1.81}, "percent_of_channels_reflected": {"lower WC": 46.7, "upper Ir": 94.0}, "percent_that_must_reflect_for_want_of_a_channel_at_the_same_wavevector_of_this_cell": {"lower WC": 0.0, "upper Ir": 89.0}, "change_in_the_resistance_on_every_other_k_point_percent": -1.1}, "PBEsol+SOC": {"specific_resistance_fOhm_m2": 5.28, "conductance_per_fOhm_m2": 0.1313, "perfect_crystal's_ballistic_conductance_per_fOhm_m2": {"lower WC": 0.244, "upper Ir": 1.76}, "percent_of_channels_reflected": {"lower WC": 46.2, "upper Ir": 92.5}, "percent_that_must_reflect_for_want_of_a_channel_at_the_same_wavevector_of_this_cell": {"lower WC": 0.0, "upper Ir": 86.0}, "change_in_the_resistance_on_every_other_k_point_percent": 0.3}}, "range_across_methods_as_percent_of_their_mean": 28.6, "what_it_adds_to_a_via_of_10_by_10_nm_in_r²SCAN_ohm": 55.7, "specific_resistance_if_the_join_scattered_every_electron_at_random_from_r²SCAN's_leads_fOhm_m2": 2.32}, "adhesion": {"lower WC | upper Ir": {"work_of_adhesion_J_m2": {"r²SCAN": 5.84, "PBEsol": 6.07, "RPBE": 5.08}, "work_functions_of_the_parted_faces_in_r²SCAN_eV": {"lower half": 4.99, "upper half": 5.53}}}, "with_copper_for_comparison": {"W-terminated WC(0001) | Cu(111)": {"specific_resistance_fOhm_m2": {"r²SCAN": 18.3, "PBEsol": 12.8, "LAK": 30.0, "PBEsol+SOC": 12.8}, "work_of_adhesion_J_m2": {"r²SCAN": 3.44, "PBEsol": 3.69, "RPBE": 2.77}}, "Cu(111) | Ir(111)": {"specific_resistance_fOhm_m2": {"r²SCAN": 0.486, "PBEsol": 0.488, "LAK": 0.503, "PBEsol+SOC": 0.496}, "work_of_adhesion_J_m2": {"r²SCAN": 3.39, "PBEsol": 3.57, "RPBE": 2.62}}}, "bonds_and_charges_in_r²SCAN": {"lower WC | upper Ir": {"spacing_of_the_two_first_layers_A": 2.11, "their_ranges_of_heights_A": [0.02, 0.09], "pairs_of_the_two_materials": {"C-Ir": {"shortest_A": 3.48}, "W-Ir": {"shortest_A": 2.64, "within_3.43_A": {"per_nm2": 42.0, "mean_A": 2.68}}}, "atoms_at_the_interface": {"lower WC": {"W": {"atoms": 12, "mean_bader_charge_e": 1.2}}, "upper Ir": {"Ir": {"atoms": 12, "mean_bader_charge_e": -0.43}}}}, "the leads' deeper relaxed planes": {"lower WC": {"C": {"atoms": 24, "mean_bader_charge_e": -1.48}, "W": {"atoms": 12, "mean_bader_charge_e": 1.48}}, "upper Ir": {"Ir": {"atoms": 26, "mean_bader_charge_e": -0.01}}}, "net_bader_charge_e_per_nm2": {"lower WC": 6.5, "upper Ir": -6.5}}, "structure": {"about": "The relaxed slab. Its first 36 atoms and its next 26 are perfect crystal, which the lower and the upper lead continue.", "cell_A": [[9.9466, 0.0, 0.0], [-4.9733, 8.614, 0.0], [0.0, 0.0, 33.0]], "atoms_A": [["W", 4.144, 7.178, 9.35], ["W", -0.829, 1.436, 9.35], ["W", -0.829, 4.307, 9.35], ["W", -0.829, 7.178, 9.35], ["W", 4.144, 1.436, 9.35], ["W", 4.144, 4.307, 9.35], ["W", -3.316, 5.743, 9.35], ["W", 1.658, 0.0, 9.35], ["W", 1.658, 2.871, 9.35], ["W", 1.658, 5.743, 9.35], ["W", 6.631, 0.0, 9.35], ["W", 6.631, 2.871, 9.35], ["C", 0.0, 0.0, 7.925], ["C", 0.0, 2.871, 7.925], ["C", 0.0, 5.743, 7.925], ["C", 4.973, 0.0, 7.925], ["C", 4.973, 2.871, 7.925], ["C", 4.973, 5.743, 7.925], ["C", -2.487, 7.178, 7.925], ["C", 2.487, 1.436, 7.925], ["C", 2.487, 4.307, 7.925], ["C", 2.487, 7.178, 7.925], ["C", 7.46, 1.436, 7.925], ["C", -2.487, 4.307, 7.925], ["W", 4.144, 7.178, 6.5], ["W", -0.829, 1.436, 6.5], ["W", -0.829, 4.307, 6.5], ["W", -0.829, 7.178, 6.5], ["W", 4.144, 1.436, 6.5], ["W", 4.144, 4.307, 6.5], ["W", -3.316, 5.743, 6.5], ["W", 1.658, 0.0, 6.5], ["W", 1.658, 2.871, 6.5], ["W", 1.658, 5.743, 6.5], ["W", 6.631, 0.0, 6.5], ["W", 6.631, 2.871, 6.5], ["Ir", 2.044, 1.537, 23.929], ["Ir", -0.634, 2.2, 23.929], ["Ir", 6.635, 2.863, 23.929], ["Ir", 3.957, 3.525, 23.929], ["Ir", 1.279, 4.188, 23.929], ["Ir", -1.399, 4.85, 23.929], ["Ir", 5.87, 5.513, 23.929], ["Ir", 3.192, 6.176, 23.929], ["Ir", 0.514, 6.838, 23.929], ["Ir", -2.164, 7.501, 23.929], ["Ir", 5.104, 8.164, 23.929], ["Ir", 7.4, 0.212, 23.929], ["Ir", 4.722, 0.875, 23.929], ["Ir", 3.574, 1.979, 26.132], ["Ir", 0.896, 2.642, 26.132], ["Ir", -1.782, 3.304, 26.132], ["Ir", 5.487, 3.967, 26.132], ["Ir", 2.809, 4.63, 26.132], ["Ir", 0.131, 5.292, 26.132], ["Ir", -2.547, 5.955, 26.132], ["Ir", 4.722, 6.617, 26.132], ["Ir", 2.044, 7.28, 26.132], ["Ir", -0.634, 7.943, 26.132], ["Ir", -3.312, 8.605, 26.132], ["Ir", 8.93, 0.654, 26.132], ["Ir", 6.252, 1.317, 26.132], ["W", 4.155, 7.163, 15.039], ["W", -0.821, 1.424, 15.042], ["W", -0.835, 4.318, 15.035], ["W", -0.822, 7.195, 15.038], ["W", 4.131, 1.435, 15.042], ["W", 4.138, 4.296, 15.035], ["W", -3.309, 5.755, 15.042], ["W", 1.658, 0.0, 15.039], ["W", 1.64, 2.869, 15.039], ["W", 1.658, 5.743, 15.028], ["W", 6.643, 0.001, 15.035], ["W", 6.631, 2.872, 15.046], ["C", 0.004, -0.006, 13.627], ["C", -0.007, 2.871, 13.624], ["C", -0.002, 5.75, 13.619], ["C", 4.977, 0.006, 13.624], ["C", 4.971, 2.865, 13.63], ["C", 4.977, 5.736, 13.624], ["C", -2.483, 7.184, 13.627], ["C", 2.48, 1.436, 13.626], ["C", 2.482, 4.302, 13.619], ["C", 2.494, 7.177, 13.619], ["C", 7.467, 1.437, 13.63], ["C", -2.491, 4.312, 13.631], ["W", 4.146, 7.175, 12.206], ["W", -0.829, 1.435, 12.208], ["W", -0.831, 4.309, 12.207], ["W", -0.827, 7.181, 12.206], ["W", 4.144, 1.436, 12.208], ["W", 4.144, 4.304, 12.207], ["W", -3.314, 5.743, 12.208], ["W", 1.658, 0.0, 12.208], ["W", 1.654, 2.871, 12.206], ["W", 1.658, 5.743, 12.203], ["W", 6.634, 0.001, 12.207], ["W", 6.631, 2.871, 12.21], ["C", 0.0, 0.0, 10.771], ["C", -0.001, 2.872, 10.771], ["C", 0.0, 5.743, 10.769], ["C", 4.974, 0.001, 10.771], ["C", 4.975, 2.871, 10.771], ["C", 4.974, 5.741, 10.771], ["C", -2.486, 7.178, 10.771], ["C", 2.487, 1.436, 10.771], ["C", 2.487, 4.307, 10.769], ["C", 2.487, 7.179, 10.769], ["C", 7.46, 1.437, 10.771], ["C", -2.488, 4.306, 10.771], ["Ir", 7.469, 1.431, 17.162], ["Ir", 5.028, 0.082, 17.147], ["Ir", 2.421, 1.46, 17.183], ["Ir", -0.102, 2.878, 17.147], ["Ir", 4.961, 2.866, 17.161], ["Ir", 2.484, 4.309, 17.099], ["Ir", -2.485, 4.318, 17.163], ["Ir", 5.016, 5.652, 17.147], ["Ir", 2.484, 7.176, 17.098], ["Ir", 0.002, 5.745, 17.1], ["Ir", -2.434, 7.222, 17.183], ["Ir", 4.985, 8.543, 17.181], ["Ir", 8.912, 0.671, 19.556], ["Ir", 6.21, 1.3, 19.545], ["Ir", 3.598, 1.985, 19.556], ["Ir", 0.969, 2.65, 19.559], ["Ir", -1.745, 3.278, 19.543], ["Ir", 5.493, 4.013, 19.544], ["Ir", 2.813, 4.654, 19.635], ["Ir", 0.15, 5.278, 19.635], ["Ir", -2.552, 5.933, 19.556], ["Ir", 4.68, 6.675, 19.563], ["Ir", 2.023, 7.272, 19.636], ["Ir", -0.663, 7.876, 19.561], ["Ir", 1.661, -0.008, 19.485], ["Ir", 0.52, 1.099, 21.731], ["Ir", 7.765, 1.761, 21.747], ["Ir", 5.115, 2.437, 21.746], ["Ir", 2.455, 3.083, 21.754], ["Ir", -0.251, 3.716, 21.755], ["Ir", 7.025, 4.394, 21.747], ["Ir", 4.367, 5.089, 21.754], ["Ir", 1.662, 5.734, 21.782], ["Ir", -1.031, 6.373, 21.754], ["Ir", -3.698, 7.065, 21.732], ["Ir", 3.561, 7.748, 21.754], ["Ir", 0.869, 8.399, 21.754], ["Ir", 3.191, 0.427, 21.732]]}, "run_times": ["r²SCAN relaxation of a bulk crystal, in our DFT code (2 atoms): 8 s on 16 vCPUs (AMD EPYC).", "r²SCAN relaxation of a bulk crystal, in our DFT code (1 atoms): 6 s on 8 vCPUs (AMD EPYC).", "r²SCAN relaxation of the bulk crystals on their common plane lattice, in our DFT code (2 atoms): 25 s on 16 vCPUs (Intel Xeon).", "search for the stack's forms with the learned potentials PET-MAD-XS and PET-MAD, 2 runs (148 atoms): 727 to 859 s each on 16 vCPUs (AMD EPYC, Intel Xeon).", "r²SCAN relaxation of the stack, in our DFT code (148 atoms): 1,345 s on 32 vCPUs (Intel Xeon).", "r²SCAN single point of a strained bulk crystal, in our DFT code (1 atoms): 17 s on 16 vCPUs (AMD EPYC).", "r²SCAN single point, in our DFT code (148 atoms): 3,006 s on 32 vCPUs (Intel Xeon).", "r²SCAN relaxation of one of the parted halves, in our DFT code, 2 runs (65 to 84 atoms): 197 to 350 s each on 16 vCPUs (AMD EPYC, Intel Xeon).", "r²SCAN single point, in our DFT code, 2 runs (65 to 84 atoms): 1,491 to 1,666 s each on 16 vCPUs (AMD EPYC).", "PBEsol relaxation of a bulk crystal, in our DFT code (2 atoms): 10 s on 16 vCPUs (AMD EPYC).", "PBEsol relaxation of a bulk crystal, in our DFT code (1 atoms): 5 s on 8 vCPUs (AMD EPYC).", "PBEsol single point, in our DFT code, 2 runs (65 to 84 atoms): 449 to 635 s each on 16 vCPUs (AMD EPYC).", "RPBE relaxation of a bulk crystal, in our DFT code (2 atoms): 13 s on 16 vCPUs (Intel Xeon).", "RPBE relaxation of a bulk crystal, in our DFT code (1 atoms): 5 s on 8 vCPUs (AMD EPYC).", "RPBE single point, in our DFT code, 2 runs (65 to 84 atoms): 651 to 1,659 s each on 16 vCPUs (AMD EPYC, Intel Xeon).", "PBEsol single point, in our DFT code (148 atoms): 47 s on one H100.", "RPBE single point, in our DFT code (148 atoms): 53 s on one H100.", "PBEsol single point of a strained bulk crystal, in our DFT code (1 atoms): 14 s on 16 vCPUs (AMD EPYC).", "RPBE single point of a strained bulk crystal, in our DFT code (1 atoms): 39 s on 16 vCPUs (Intel Xeon).", "r²SCAN transmission in our DFT code (309 atoms): 286 s on one H100.", "PBEsol transmission in our DFT code (309 atoms): 215 s on one H100.", "LAK transmission in our DFT code (309 atoms): 295 s on one H100.", "transmission in our DFT code, with no result as it ran out of memory: 225 s on one H100.", "PBEsol+SOC transmission in our DFT code, in which at least one calculation stopped for want of memory: 9 s on 32 vCPUs (AMD EPYC).", "PBEsol+SOC transmission in our DFT code (309 atoms): 1,624 s on one H100."]}